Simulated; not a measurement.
{"formula": "RbF", "space_group": "Fm-3m", "property": "a structure, formation energy and energy above competing phases from up to four learned potentials", "method": {"name": "a look by learned potentials, starting from the crystal as relaxed in r²SCAN", "program": "UPET 0.3.1; MACE 0.3.16; ASE 3.30", "run_in": "the learned potential PET-MAD", "as_run": ["Learned potentials relaxed the crystal again, with its symmetry kept, so the structure and all values here come from their relaxations and not from DFT's. They give no moments and no gap. This is PET-MAD's structure."], "in_general": "Up to four learned potentials, and not DFT, relax the crystal, its elements and its likeliest competing phases: PET-MAD 1.6 and PET-OMATPES, which learned r²SCAN, and PET-OMat and MACE-MPA-0, which learned PBE. The first that suits it gives the values. None has dispersion or tells magnetic orders apart. For nine in ten dense, nonmagnetic crystals, volume was within 1% of r²SCAN's, and energy above competing phases within 25 meV per atom. ASE relaxes each structure, and our own scripts compare their energies. A gas is taken as a solid, with a fixed correction to r²SCAN's gas in the potentials that learned that functional."}, "notes": ["potential | learned from | space group | volume (Å³ per atom) | formation energy (eV per atom) | height above the lowest mixture (meV per atom)", "Fixed settings of the potentials' relaxations of a crystal and its competing phases, unless a run says otherwise: BFGS moves the atoms and the cell together, in steps of up to 0.15 Å, until the forces are under 0.003 eV/Å or ten energies in a row lie within 0.04 meV per atom. It stops after 300 steps, or fewer in a cell of over 20 atoms, and has then settled only if its energy moved by under 2 meV per atom in the last fifth of those steps."], "structure": {"cell": {"a": 5.636}, "sites": [["Rb", "4a", 0, 0, 0], ["F", "4b", 0.5, 0.5, 0.5]], "relaxed_in": "r²SCAN", "starting_structure": "a measured one from the Crystallography Open Database"}, "values": {"volume_in_a_learned_potential_at_its_own_relaxed_structure_in_Å³_per_atom": 22.22, "formation_energy_in_a_learned_potential_at_its_own_relaxed_structures_in_eV_per_atom": -2.892, "energy_above_competing_phases_in_a_learned_potential_at_its_own_relaxed_structures_in_meV_per_atom": -511}, "notes_on_the_results": {"notes": ["Learned potentials relaxed the crystal again, with its symmetry kept, so the structure and all values here come from their relaxations and not from DFT's. They give no moments and no gap. This is PET-MAD's structure.", "Relaxed RbF: space group Fm-3m, 2 atoms in the primitive cell, 22.22 Å³ per atom, 3.90 g/cm³", "{\"group\": \"Fm-3m\", \"cell\": {\"a\": 5.623}, \"sites\": [[\"Rb\", \"4a\", 0, 0, 0], [\"F\", \"4b\", 0.5, 0.5, 0.5]]}", "Neighbours: Rb has 6 F at 2.81 Å [RbF₆ octahedron]. F has 6 Rb at 2.81 Å. The shortest Rb–Rb distance is 3.98 Å.", "PET-MAD | r²SCAN | Fm-3m | 22.22 | −2.892 | −511", "PET-OMATPES | r²SCAN | Fm-3m | 22.39 | −2.931 | −517", "PET-OMat | PBE | Fm-3m | 23.64 | −2.656 | −442", "MACE-MPA-0 | PBE | Fm-3m | 23.38 | −2.645 | −442", "Each potential's energies are on its own scale. It relaxed the elements too, and the listed phase that was likeliest to compete: one compound of another formula. In PET-MAD the energy above these competing phases is −511 meV per atom, which is the height above the mixture.", "In each potential, the lowest mixture is 92% Rb₅F₆ (from Alexandria, space group C2/m) and 8% elemental Rb (space group Im-3m), by atoms.", "Relaxing the crystal took 2 steps in PET-MAD, 2 steps in PET-OMATPES (from PET-MAD's result), 3 steps in PET-OMat and 3 steps in MACE-MPA-0."]}, "run_times": {"this_calculation": ["The learned potentials MACE-MPA-0, PET-MAD, PET-OMat and PET-OMATPES, relaxation in each, 6 runs: from 16 s (1 atom) to 37 s (11 atoms) on 4 vCPUs (AMD EPYC), summing to 2.5 min."]}}